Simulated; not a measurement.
{"formula": "GaAs", "space_group": "F-43m", "property": "point defect", "of": {"defect": "La on Ga's site"}, "method": {"name": "HSE06 supercell at one k-point, with the atoms relaxed from where r²SCAN left them after a search in PBEsol, and corrected for its size", "program": "VASP 6.6.1, with our DFT code for the band gap and the permittivities, and pydefect 0.10.1 for the correction", "known_error": "This sort of defect wasn't checked systematically, but donors' levels deeper than 0.1 eV were 0.3 eV from measured ones on average, and anion vacancies' 0.5 eV; those tests had no relaxation in the hybrid. This method failed a later check on impurities of many sorts, though it would have passed without the cases in Ge. It missed 11 of 52 measured levels, and we allowed at most a fifth. With each missed one put at a band edge, it was off by 17% of the gap on average, and a guess of mid-gap by 24%. That leaves out 54 more, which it hadn't settled or hadn't been run for. Of the 33 in hosts other than Ge it missed 2, and was off by 9%, against that guess's 24%."}, "notes": ["An electron that might trap itself beside it wasn't sought. This La has no valence electron left to give once the defect's charge is 0, so at +2 the further holes are on the host's atoms. Only the nearest neighbours are listed, so longer bonds may be left out."], "caution": "Some of these results are doubtful; see the notes after them.", "values": {}, "structure": {"cell": {"a": 5.666}, "sites": [["Ga", "4a", 0, 0, 0], ["As", "4c", 0.25, 0.25, 0.25]], "relaxed_in": "r²SCAN", "starting_structure": "a measured one from the Crystallography Open Database"}, "ground_state": {"method": "r²SCAN", "program": "our DFT code", "energy_above_hull_meV_per_atom": 0, "magnetic_order": "none"}, "notes_on_the_results": {"notes": ["Charges from +2 to −4 were calculated, in a supercell of 54 atoms whose images lie 12.0 Å apart. There, at one mean-value k-point, away from Γ, VASP relaxed 23 defect structures with PBEsol, and then, with r²SCAN, the best at each charge that the defect held. A relaxation stops, often at its first step in the second functional, once it is predicted to gain under 4 meV more in the first or 8 meV in the second, and that gain is counted. One that runs out of steps may have up to 50 meV left. The size correction (after Kumagai and Oba) uses a static permittivity of 13.6.", "The defect's levels aren't settled, since the search for a trapped hole found only one that has at most a quarter of its orbital on any one atom, and whose depth this method can't give. Such a carrier can still be a small polaron that one atom shares with its neighbours. By r²SCAN or r²SCAN+rVV10, with the self-interaction taken out, most that we examined had over two thirds of their orbital on seven atoms. What follows is what came out all the same, and none of it is settled.", "VASP then relaxed the perfect cell and seven of the defect's structures in HSE06, on the same lattice. The perfect cell's atoms hardly moved. The valence-band top is the perfect cell's highest level, moved by r²SCAN's step from its k-point to the true top, and the gap of 1.4 eV is HSE06's by our DFT code.", "As the Fermi level rises through the gap, the defect's charge goes from +2 to 0. (+2/0) lies 0.36 eV above the valence-band top and 0.99 eV below the conduction-band bottom. It takes more than one electron at once, but there the charge +1 lies 0.00 eV higher, so near that a negative U isn't shown.", "Counting from the valence-band top, the study from r²SCAN's energies, in the same gap, has (+2/+1) at 0.21 eV; (+1/0) at 0.47 eV.", "At a charge of 0, it has 4 As at 2.74 to 3.14 Å and 2 Ga at 3.31 Å, where Ga had 4 As at 2.45 Å, and lies 1.1 Å off the site. At a charge of +2, it has 6 As at 2.86 to 3.44 Å and 2 Ga at 3.47 Å, where Ga had 4 As at 2.45 Å, and lies 1.2 Å off the site, and 2 As atoms have moved 0.8 to 0.9 Å away from the defect's site.", "The defect's own relaxation in HSE06 gained 0.01 eV at +2, 0.01 eV at +1, 0.16 eV at 0, 0.01 eV at −1, 0.01 eV at −2, 0.01 eV at −3 and 0.03 eV at −4.", "At a charge of +2 the defect can capture an electron from the conduction-band bottom, which frees 0.99 eV. Its luminescence isn't settled, since its levels aren't, so these numbers are only for information. The atoms then move, by 6.0 amu^½ Å in mass-weighted distance, and give 0.44 eV to phonons, so the emission peaks at 0.55 eV. By the forces that set off that motion, the phonons' mean energy is 19 meV, and so the Huang–Rhys factor is 23. That makes the band 0.21 eV wide at half its height in the cold, and 0.36 eV at 300 K. The two states' parabolas cross 0.17 eV up, which is the classical barrier to capture without light. Any error in HSE06's gap passes into these energies. This capture is at the level (+2/+1), 0.36 eV above the valence-band top and 0.99 eV below the conduction-band bottom. That isn't among the levels above, since the state at a charge of +1 misses being stable by 0.00 eV where it comes nearest. In that state, with one unpaired electron and 63% of the atoms' spin on two As and one La, it has 4 As at 2.81 to 2.95 Å, where Ga had 4 As at 2.45 Å, and lies 1.0 Å off the site, and 2 As atoms have moved 0.8 Å away from the defect's site.", "At a charge of −4 at least one starting structure didn't settle, or rearranged the whole cell, and is left out. Where La has a partly filled d or f shell, its levels are less sure, since its starting structures and spins come from semilocal functionals, and a hybrid too can misplace such a shell.", "No functional gave this defect settled charges or levels, so there are none to compare.", "Across a series of dopants on Ga's site in this crystal, r²SCAN, HSE06 and DD-RSH-CAM mostly agree on the trend of the levels that all three give as values. Among 19 dopants, 142 pairs of those levels have the same charges and lie at least 5% of the gap apart in some functional, and all three put 128 of these pairs in the same order. That leaves out any level that one of them doesn't settle, on which they may agree less. On whether a dopant can turn positive, negative, both or neither anywhere in the gap, they agree for 26 of the 29 whose stable charges all three give.", "The remaining notes are on the crystal's structure and ground state.", "At its size, the gap in r²SCAN is typically 20 to 40% too narrow, by our tests, and can be under half the real one."]}, "run_times": {"this_property": ["Our DFT code, r²SCAN single point (2 atoms, 6×6×6 k-mesh): 3 s on 4 vCPUs (AMD EPYC).", "Our DFT code, HSE06 single point with band energies (2 atoms, 7×7×7 k-mesh, bands at 1 k-point): 8 s on 16 vCPUs (AMD EPYC).", "Our DFT code, r²SCAN single point with band energies (2 atoms, 7×7×7 k-mesh, bands at 4 k-points): 4 s on 4 vCPUs (AMD EPYC).", "Our DFT code, r²SCAN DFPT Γ-point phonons, permittivity and Born charges with their ground state (2 atoms, 8×8×8 k-mesh, further k-points of its own for the field's response): 16 s on 4 vCPUs (Intel Xeon).", "pydefect, finite-size charge corrections, 38 runs: 1 to 4 s each on 4 vCPUs (AMD EPYC), summing to 1.7 min.", "Its runs, timed or not, include those on the perfect crystal, and the semilocal search for the defect's structures."]}}